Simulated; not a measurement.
{"formula": "BaCaMnF7", "space_group": "P2_1/c", "property": "effective masses", "method": {"name": "r²SCAN+U without spin–orbit coupling or phonons, as the bare bands' conductivity masses, averaged over each edge's carriers at 300 K", "program": "The DFT code and BoltzTraP2 26.3.1"}, "notes": ["A carrier's mass is the harmonic mean over directions.", "The distance to the next band is the least at one k-point, among the states within 0.1 eV of the edge.", "The moments are held in their order, which a real crystal may have lost at 300 K. Another order, even of nearly the same energy, can halve or double a heavy mass.", "Values are capped at 50 mₑ. A heavier mass is only rough, and the interpolation's noise can make it far too light.", "These masses can depend strongly on the U, and with the same U two codes differed by a quarter in one of our tests. Real carriers in such a crystal may hop as small polarons, which are left out.", "Coordinates of k are in the reciprocal axes of the conventional cell.", "The remaining notes are on the crystal's structure and ground state.", "In our tests on five chlorides and bromides, the gap in r²SCAN with a U was up to 1.5 eV too narrow. We have tested no fluoride, whose gap may be several eV too narrow.", "r²SCAN+U can choose the wrong magnetic order, or give one to a crystal that really has none."], "caution": "Some of these results are doubtful; see the notes after them.", "values": {"electron_mass_mₑ": "over 50", "electron_masses_by_direction_mₑ": {"along b": 22, "along a": "over 50", "normal to the ab plane": "over 50"}, "electron_density_of_states_mass_mₑ": 19, "effective_density_of_conduction_states_at_300_K_per_cm3": 2e+21, "conduction_bottom_at": "zone-boundary point k = (0, 0, 0.5)", "distance_to_the_next_conduction_band_of_its_spin_eV": 0.0, "hole_mass_mₑ": 31, "hole_masses_by_direction_mₑ": {"along a": 13, "along b": "over 50", "normal to the ab plane": "over 50"}, "hole_density_of_states_mass_mₑ": 18, "effective_density_of_valence_states_at_300_K_per_cm3": 1.9e+21, "valence_top_at": "Γ", "distance_to_the_next_valence_band_of_its_spin_eV": 0.0}, "structure": {"cell": {"a": 5.66, "b": 10.849, "c": 9.324, "beta": 94.13}, "sites": [["Ba", "4e", 0.2207, 0.1582, 0.4744], ["Ca", "4e", 0.226, 0.5726, 0.3685], ["Mn", "4e", 0.2997, 0.654, 0.7082], ["F", "4e", 0.0106, 0.7505, 0.7831], ["F", "4e", 0.1154, 0.5173, 0.1465], ["F", "4e", 0.1419, -0.0198, 0.1149], ["F", "4e", 0.2215, 0.7395, 0.54], ["F", "4e", 0.4106, 0.1066, 0.9129], ["F", "4e", 0.3936, 0.5586, 0.8633], ["F", "4e", 0.4906, 0.713, 0.283]], "relaxed_in": "r²SCAN+U (U = 1.7 eV on Mn)", "starting_structure": "a calculated one from the Materials Project"}, "ground_state": {"method": "r²SCAN+U", "program": "dft", "energy_above_hull_meV_per_atom": 35, "magnetic_order": "antiferromagnetic", "kind_of_order_is_decided_in_this_method": false}, "notes_on_the_results": {"notes": ["Electrons, whose edge lies at the zone-boundary point k = (0, 0, 0.5): 21.6 mₑ along b, 110 along a and over 1100 normal to the ab plane, with a harmonic mean of 54. Their density-of-states mass, with all bands and valleys, is 18.8 mₑ. At the edge's own wavevector, the next band of its spin lies 0.07 eV higher. Among the states within 0.1 eV of the edge, that vertical distance falls to zero.", "The valence band comes within 0.02 eV of its top at the zone-boundary point k = (0, 0, 0.5) too.", "Holes, whose edge lies at Γ: 13.1 mₑ along a, 52 along b and over 2300 normal to the ab plane, with a harmonic mean of 31.3. Their band comes within 0.02 eV of that edge at the zone-boundary point k = (0, 0, 0.5), where the gap counts as direct. Their density-of-states mass, with all bands and valleys, is 17.6 mₑ. At the edge's own wavevector, the next band of its spin lies 0.02 eV lower. Among the states within 0.1 eV of the edge, that vertical distance falls to zero.", "The gap of these bands, 2.09 eV, is well under HSE06's, 3.91, but HSE06 can overstate the gaps of such compounds, so either may be the nearer.", "The remaining notes are on the crystal's structure and ground state.", "The crystal's relaxation moved far from the starting structure.", "The magnetic order is undecided, since the lowest states are too close to rank with confidence.", "The gap depends on the order: in r²SCAN+U and on the same k-points, another state, with a net moment of 2.0 μB per formula unit, has a gap that is 0.07 eV narrower."], "on_the_method": {"known_error": "We have no test on magnets or on bands as narrow as its electrons' and holes', whose masses depend strongly on the functional and the U, and whose real carriers often hop as small polarons."}}, "run_times": {"this_property": ["r²SCAN+U single point with band energies, 5 runs (40 atoms, 72 k-points, spin-polarised): from 74 s (bands at 2 k-points) to 9.2 min (bands at 320 k-points) on 16 vCPUs (AMD EPYC), summing to 24 min.", "BoltzTraP2, band interpolation and Boltzmann transport (40 atoms, 8 bands, 74 irreducible k-points): 2 s on 4 vCPUs (AMD EPYC).", "Together these used 6.3 vCPU-hours."]}}